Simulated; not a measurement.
{"formula": "Y2SCl4", "space_group": "C2/c", "property": "spin–orbit splittings at the band edges", "method": {"name": "r²SCAN with spin–orbit coupling", "program": "dft", "known_error": "In our tests on 11 semiconductors with no atom heavier than tellurium, r²SCAN's split-off energies were typically 5% under the measured ones (in Carrier and Wei, arXiv:cond-mat/0403409), while its gaps are usually too narrow, and its spin splittings have had only one test against measurement (Sakano et al., arXiv:1205.3005)."}, "notes": ["The bands, and so the gap, were made self-consistent with spin–orbit coupling, with no atom moved.", "The crystal has an inversion, which with time reversal keeps every level twofold, so no band's spins are split.", "Coordinates of k are in the reciprocal axes of the conventional cell.", "The remaining notes are on the crystal's structure and ground state.", "The gap of a halide in r²SCAN is typically 25 to 35% too narrow, by our tests."], "values": {"r²SCAN_gap_without_the_coupling_eV": 3.91, "r²SCAN_gap_with_the_coupling_eV": 3.9, "valence_top_at": "zone-boundary point k = (1, 0, 0)", "conduction_bottom_at": "near k = (0.79, 0, 0.2)", "valence_spin_splitting_meV": 0, "valence_spin_splitting_coefficient_α_eV_Å": 0, "conduction_spin_splitting_meV": 0, "conduction_spin_splitting_coefficient_α_eV_Å": 0}, "structure": {"cell": {"a": 15.289, "b": 6.304, "c": 6.85, "beta": 98.04}, "sites": [["Y", "8f", 0.1081, 0.2035, 0.0775], ["S", "4e", 0, 0.9375, 0.25], ["Cl", "8f", 0.0916, 0.4043, 0.4192], ["Cl", "8f", 0.2177, 0.0813, 0.8186]], "relaxed_in": "r²SCAN", "starting_structure": "a calculated one from the Open Quantum Materials Database"}, "ground_state": {"method": "r²SCAN", "program": "dft", "energy_above_hull_meV_per_atom": 11, "magnetic_order": "none"}, "notes_on_the_results": {"notes": ["Without the coupling, neither edge is a threefold level that lies clear of the other bands, so no split-off energy is given."]}, "run_times": {"this_property": ["r²SCAN+SOC single point with band energies (14 atoms, 36 k-points, with a search for the band edges over many further k-points): 16 s on 16 vCPUs (Intel Xeon)."]}}